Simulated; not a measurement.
{"formula": "ScMn2Pd8", "space_group": "C2/m", "property": "altermagnetism and spin splitting", "method": {"name": "r²SCAN", "program": "dft", "known_error": "Its classing of a given order agreed with a second analysis for all 137 antiferromagnets in our tests, so it is as sure as the calculated order and structure."}, "notes": ["In the calculated order, spins are opposed in all of the Mn–Mn pairs at 2.92 Å and in none at 4.00 Å. The real crystal's pattern can be another.", "The remaining notes are on the crystal's structure and ground state.", "r²SCAN can give a metal moments that are too large, or that the real one lacks, and can choose the wrong order."], "structure": {"cell": {"a": 14.031, "b": 4.001, "c": 6.211, "beta": 106.11}, "sites": [["Sc", "2a", 0, 0, 0], ["Mn", "4i", 0.2749, 0, 0.3526], ["Pd", "4i", 0.0967, 0, 0.4616], ["Pd", "4i", 0.1816, 0, 0.9173], ["Pd", "4i", 0.3588, 0, 0.8077], ["Pd", "4i", 0.4561, 0, 0.2741]], "relaxed_in": "r²SCAN", "starting_structure": "a calculated one from the Alexandria database"}, "values": {"is_altermagnet": false, "largest_spin_moment_within_a_sphere_μB": 4.14}, "ground_state": {"method": "r²SCAN", "program": "dft", "energy_above_hull_meV_per_atom": 30, "magnetic_order": "antiferromagnetic"}, "notes_on_the_results": {"notes": ["It isn't an altermagnet, since an inversion takes one spin's atoms to the other's, which makes the two spins' bands the same at every k-point. None of the orders that were searched is one."]}}